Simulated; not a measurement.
{"material": "HfO2 with Y on 6.25% of the cation sites and P on 6.25% of the cation sites, stress-free", "series": ["HfO2 with 2 Y on cation sites and 2 X on cation sites, in a cell of 32 formula units, stress-free: the element X changes", "Fluorite oxides with 2 Y on cation sites and 2 P on cation sites, in a cell of 32 formula units, stress-free: the host changes", "HfO2 with 2 X on cation sites and 2 P on cation sites, in a cell of 32 formula units, stress-free: the element X changes", "HfO2 with n Y on cation sites and n P on cation sites, in a cell of 32 formula units, stress-free: the number n changes"], "method": "Plane-wave PAW DFT in our DFT code, with static nuclei, in a neutral periodic cell of 32 formula units, Hf28Y2P2O64. Structures were searched with the learned potential PET-MAD, which also proposed the steps, and relaxed on r²SCAN+rVV10's forces at the k-point (¼, ¼, ¼). Values in r²SCAN, PBEsol and LDA are each relaxed again in that functional, on its own lattice, and HSE06's are single points on the r²SCAN+rVV10 structures. Energies, gaps and charges are taken on four k-points that include Γ, after a search for lower electronic states, which also tries spin in the main method, and in the others if the gap is narrow. A gap is between the last filled and the first empty level there, a defect's included. The smooth cutoff is centred at 570 eV, or 510 eV in HSE06. The cell's edges are free and its angles held. The polar phase's long axis is a, its polar and spacer layers alternate along b, and its polar axis is c. Space groups are those of the pure oxides. The starting state was tested for a plateau by relaxing its atoms further, towards 0.001 eV/Å, and then its cell if they moved, and any fall of over 0.5 meV per formula unit was kept. The reversed states and any minimum on a route weren't tested so. The cations are in one fixed quasi-random arrangement. VASP 6.6.1 repeated the r²SCAN+rVV10 points at (¼, ¼, ¼) and 600 eV. Coordinations are Hoppe's effective ones, with their weighted bond lengths. The dopants' and vacancies' sites aren't searched again in the reversed state, so it can differ in energy. Uniform reversal is a climbing elastic band on which the rows of anions along c are held in step, as is the ions' net shift along a and b. The atoms are otherwise free. A barrier is its top over the starting state. That top wasn't tested for a second unstable direction, so a lower way may lie beside it. The polarisation is half the charge that a reversal moves along c, by Berry phases. Those phases, and the images' and the reversed state's energies, are at (¼, ¼, ¼). The steepest slope is the field along c at which the band's own path would run downhill throughout. Nothing is relaxed in a field, so it only estimates the intrinsic coercive field. Real films switch by nuclei and moving walls, at lower fields. The free path holds no atoms, and its barrier depends on the cell's size. It was searched with PET-MAD, on which its way between the saddles rests. The other methods have only the saddle that is highest in the main one.", "known_errors": ["The checks against measurements give mean differences, for r²SCAN+rVV10 unless another method is named. Our marks were set beforehand. A value's is in brackets, and changes between compositions or stresses have to be within 50% of their size, with 80% going the right way.", "The polarisation by the tetragonal route, against spontaneous ones inferred from Y-doped HfO2 films: 12% off on 3 values (mark 20%). This met our marks.", "That polarisation, against √3 times the remanent one of (111) HfO2 films with Ce, Y or Zr: 2.1 times as large on 5 values (mark 20%); the changes are 46% off; 2 of 2 go the right way. This missed our marks. A remanent value counts only the part of a film that is polar and switches.", "The steepest slope of a uniform reversal's energy against its polarisation, on the route where it's least, against the coercive fields along c of (111) HfO2 films with Ce, Y or Zr: 7.7 times as large on 5 values (mark 50%). This missed our marks. Films switch by nuclei and moving walls.", "Barriers have no measured values. Other dopants weren't checked, nor the effects of vacancies or strain.", "VASP's r²SCAN+rVV10 differs by 4% on 22 barriers (of 74 meV per formula unit on average).", "In undoped crystals, on 24 barriers (of 106 meV per formula unit on average), the differences from the RPA are 5% for r²SCAN+rVV10, 7% for r²SCAN, 5% for PBEsol, 9% for LDA and 12% for HSE06.", "The free path is searched twice, the second time harder, and the lower sound one is kept. ", "Our DFT code warns that the Berry phases' mesh is coarse, but 2×2×4 k-points changed 15 polarisations by 0.3% at most.", "Another quasi-random arrangement of the dopants changed 48 uniform barriers by 11% on average, and 37 meV per formula unit at most."], "doubts": ["Some of these results are doubtful; see the notes after them."], "starting_state": {"r²SCAN+rVV10": {"a_b_c_A": [5.269, 5.059, 5.089], "volume_per_cation_site_A3": 33.91, "by_element": {"Y": {"coordination": 6.3, "bond_A": 2.255, "bader_charge_e": 2.26}, "Hf": {"coordination": 6.3, "bond_A": 2.116, "bader_charge_e": 2.73}, "P": {"coordination": 4.0, "bond_A": 1.558, "bader_charge_e": 3.85}, "O": {"coordination": 2.9, "bond_A": 2.048, "bader_charge_e": -1.38}}, "mean_anion_shifts_from_fluorite_A": {"tetragonal_along_a": 0.37, "polar_along_c": 0.214, "antipolar_along_c": 0.244}}, "gap_eV": {"r²SCAN+rVV10": 4.73, "HSE06": 5.9}}, "uniform_reversal": {"by the tetragonal structure": {"motion": "The threefold oxygens go back through their fluorite sites, and the same layers end polar.", "barrier_meV_per_formula_unit": {"r²SCAN+rVV10": 37.9, "r²SCAN": 26.9, "PBEsol": 32.2, "LDA": 28.0, "HSE06": 49.3, "r²SCAN+rVV10 in VASP": 36.9}, "HSE06_along_the_band": {"about": "The r²SCAN+rVV10 top is image 16, where the start is 0. HSE06 was run on each inner image whose r²SCAN+rVV10 energy over the start is positive and exceeds 80% of HSE06's at that top, and its highest counts as its top. Its own path wasn't relaxed.", "energy_by_image_meV_per_formula_unit": {"16": 49.3}}, "polarisation_uC_per_cm2": {"r²SCAN+rVV10": 39.6, "r²SCAN": 35.9, "PBEsol": 39.8, "LDA": 43.4}, "reversed_state's_energy_meV_per_formula_unit": {"r²SCAN+rVV10": -14.3, "r²SCAN": -26.6, "PBEsol": -14.9, "LDA": -20.8}, "no_field": "In r²SCAN+rVV10, r²SCAN, PBEsol and LDA the band takes another way, or is too irregular for one.", "r²SCAN+rVV10": {"tetragonal_minimum": "a distorted one, in which only 57% of the Hf and Zr that could have eight bonds keep them", "note": "A structure on the way lies below both polar states, so they're only metastable against it.", "anions'_mean_travel_against_the_cations_A": 0.438, "effective_charge_of_an_anion_over_that_travel_e": -1.91, "images": {"charge_switched_uC_per_cm2": [0.0, 0.6, 2.4, 3.0, 5.9, 12.7, 19.4, 25.7, 32.0, 37.4, 42.2, 48.4, 55.8, 64.5, 69.1, 71.4, 75.8, 78.2, 79.2], "energy_meV_per_formula_unit": [0.0, 1.7, 12.3, 24.9, 17.7, 9.3, -18.2, -41.1, -55.2, -59.6, -47.2, -16.0, 20.1, 31.2, 30.4, 11.7, 37.8, -2.4, -14.3], "largest_force_left_eV_per_A": 0.08}}, "top": {"r²SCAN+rVV10": {"a_b_c_A": [5.251, 5.033, 5.073], "volume_per_cation_site_A3": 33.52, "by_element": {"Y": {"coordination": 6.6, "bond_A": 2.269, "bader_charge_e": 2.27}, "Hf": {"coordination": 6.4, "bond_A": 2.12, "bader_charge_e": 2.73}, "P": {"coordination": 3.8, "bond_A": 1.59, "bader_charge_e": 3.68}, "O": {"coordination": 3.0, "bond_A": 2.061, "bader_charge_e": -1.38}}, "mean_anion_shifts_from_fluorite_A": {"tetragonal_along_a": 0.357, "polar_along_c": -0.208, "antipolar_along_c": -0.3}}, "gap_eV": {"r²SCAN+rVV10": 4.5, "HSE06": 5.64}}}, "with the layers changing roles": {"motion": "The spacer layers turn polar as the polar ones turn into spacers. Halfway is the Pbcn structure, or the tetragonal one where the antipolar shift vanishes.", "no_band_to_a_reversed_state": "In r²SCAN+rVV10 the reversed state relaxed to a structure nearer to the tetragonal phase. It ended 0.32 Å rms from the pure tetragonal phase, with 0 atoms over 0.7 Å from its sites, and 11% of the way to the monoclinic phase."}, "across the cation planes": {"motion": "The threefold oxygens go on through a plane of cations, by the Pbcm structure. That moves charge the opposite way to the other two routes.", "barrier_meV_per_formula_unit": {"r²SCAN+rVV10": 201.2, "r²SCAN": 214.3, "PBEsol": 188.6, "HSE06": 223.2, "r²SCAN+rVV10 in VASP": 201.1}, "polarisation_uC_per_cm2": {"r²SCAN+rVV10": 82.0, "r²SCAN": 83.6, "PBEsol": 82.0, "LDA": 79.6}, "reversed_state's_energy_meV_per_formula_unit": {"r²SCAN+rVV10": -3.7, "r²SCAN": -4.7, "PBEsol": -2.3, "LDA": -1.0}, "no_field": "In r²SCAN+rVV10, r²SCAN, PBEsol and LDA the band takes another way, or is too irregular for one.", "r²SCAN+rVV10": {"anions'_mean_travel_against_the_cations_A": 0.851, "effective_charge_of_an_anion_over_that_travel_e": -2.04, "images": {"charge_switched_uC_per_cm2": [0.0, 1.9, 4.7, 10.0, 14.2, 21.8, 32.6, 34.1, 38.5, 51.7, 56.5, 75.3, 96.4, 115.3, 131.3, 144.5, 155.3, 164.1], "energy_meV_per_formula_unit": [0.0, 6.4, 45.8, 54.1, 55.7, 123.6, 157.0, 174.0, 201.2, 163.7, 157.3, 170.3, 159.0, 130.1, 86.5, 38.6, 5.4, -3.7], "largest_force_left_eV_per_A": 0.07}}, "top": {"r²SCAN+rVV10": {"a_b_c_A": [5.217, 5.045, 5.07], "volume_per_cation_site_A3": 33.36, "by_element": {"Y": {"coordination": 6.6, "bond_A": 2.269, "bader_charge_e": 2.25}, "Hf": {"coordination": 6.4, "bond_A": 2.123, "bader_charge_e": 2.72}, "P": {"coordination": 3.9, "bond_A": 1.585, "bader_charge_e": 3.67}, "O": {"coordination": 3.0, "bond_A": 2.058, "bader_charge_e": -1.37}}, "mean_anion_shifts_from_fluorite_A": {"tetragonal_along_a": 0.318, "polar_along_c": 0.395, "antipolar_along_c": 0.345}}, "gap_eV": {"r²SCAN+rVV10": 2.8, "HSE06": 3.86}}}}, "easiest_uniform_route": {"r²SCAN+rVV10": "by the tetragonal structure", "r²SCAN": "by the tetragonal structure", "PBEsol": "by the tetragonal structure", "HSE06": "by the tetragonal structure", "r²SCAN+rVV10 in VASP": "by the tetragonal structure"}, "lowest_free_path_found": {"search": "PET-MAD relaxed 8 paths, towards 2 reversed states. The one that was kept, by its r²SCAN+rVV10 top, began as the route by the tetragonal structure, taken as a moving front. It has 3 high summits in PET-MAD, of which r²SCAN+rVV10 refined 1.", "barrier_meV_per_formula_unit": {"r²SCAN+rVV10": 17.2, "r²SCAN": 19.8, "PBEsol": 13.3, "LDA": 10.2, "HSE06": 21.9, "r²SCAN+rVV10 in VASP": 18.0}, "PET-MAD": {"deepest_well_on_the_way_under_both_polar_states_meV_per_formula_unit": 49}, "r²SCAN+rVV10": {"barrier_eV_per_cell": 0.55, "barrier_over_the_lowest_uniform_one": 0.45, "rows_of_oxygen_at_the_top": {"under a fifth of the way": 8, "on their way": 0, "over four fifths of the way": 0}}, "top": {"r²SCAN+rVV10": {"a_b_c_A": [5.269, 5.049, 5.073], "volume_per_cation_site_A3": 33.73, "by_element": {"Y": {"coordination": 6.4, "bond_A": 2.261, "bader_charge_e": 2.26}, "Hf": {"coordination": 6.3, "bond_A": 2.114, "bader_charge_e": 2.73}, "P": {"coordination": 3.9, "bond_A": 1.582, "bader_charge_e": 3.76}, "O": {"coordination": 2.9, "bond_A": 2.052, "bader_charge_e": -1.38}}, "mean_anion_shifts_from_fluorite_A": {"tetragonal_along_a": 0.361, "polar_along_c": 0.193, "antipolar_along_c": 0.188}}, "gap_eV": {"r²SCAN+rVV10": 4.38, "HSE06": 5.5}}}, "changes": {"from": "HfO2, stress-free", "the barrier to uniform reversal by the tetragonal structure, in meV per formula unit": {"r²SCAN+rVV10": -47.7, "r²SCAN": -57.7, "PBEsol": -47.6, "LDA": -50.9, "HSE06": -30.9, "methods_agree_on_the_sign": "yes"}, "the barrier to uniform reversal across the cation planes, in meV per formula unit": {"r²SCAN+rVV10": 33.5, "r²SCAN": 32.3, "PBEsol": 18.1, "HSE06": 23.1, "methods_agree_on_the_sign": "yes among these, but there is no value in LDA"}, "the barrier on the lowest free path found, in meV per formula unit": {"r²SCAN+rVV10": -43.7, "r²SCAN": -45.6, "PBEsol": -46.7, "LDA": -49.5, "methods_agree_on_the_sign": "yes", "note": "The two paths lead to different reversed states, by different routes, which the methods can rank differently."}, "the polarisation that reverses by the tetragonal structure, in μC/cm²": {"r²SCAN+rVV10": -14.3, "r²SCAN": -16.3, "PBEsol": -14.6, "LDA": -13.5, "methods_agree_on_the_sign": "yes"}, "the polarisation that reverses across the cation planes, in μC/cm²": {"r²SCAN+rVV10": 13.8, "r²SCAN": 14.3, "PBEsol": 14.3, "LDA": 12.2, "methods_agree_on_the_sign": "yes"}}, "r²SCAN+rVV10_structure_at_the_top_by_the_tetragonal_structure": {"cell_A": [[10.503, 0.0, 0.0], [0.0, 10.067, 0.0], [0.0, 0.0, 10.146]], "fractional_positions": {"Y": "0.9872 0.9933 0.0318; 0.4994 0.5151 0.5354", "Hf": "0.9891 0.0137 0.5282; 0.0132 0.2448 0.2720; 0.0143 0.2416 0.7803; 0.9810 0.5007 0.0299; 0.9847 0.5045 0.5283; 0.0157 0.7374 0.2885; 0.0263 0.7374 0.7880; 0.2684 0.0162 0.2790; 0.2541 0.0058 0.7765; 0.2329 0.2298 0.0236; 0.2422 0.2565 0.5361; 0.2721 0.5060 0.7988; 0.2391 0.7320 0.0507; 0.2310 0.7454 0.5249; 0.4869 0.0076 0.0364; 0.4877 0.0278 0.5182; 0.5189 0.2501 0.2745; 0.5210 0.2383 0.7811; 0.4966 0.5119 0.0300; 0.5184 0.7438 0.2900; 0.7671 0.0068 0.2813; 0.7677 0.9994 0.7781; 0.7376 0.2352 0.0266; 0.7366 0.2417 0.5329; 0.7664 0.5127 0.2771; 0.7666 0.5091 0.7815; 0.7234 0.7418 0.0122; 0.7474 0.7378 0.5317", "P": "0.2816 0.4745 0.2410; 0.4815 0.8089 0.7216", "O": "0.1375 0.1075 0.1559; 0.1183 0.1287 0.4035; 0.1393 0.1146 0.6498; 0.1156 0.1082 0.8968; 0.0633 0.3318 0.0928; 0.1918 0.3762 0.3290; 0.0727 0.3458 0.6020; 0.1810 0.3421 0.8551; 0.1620 0.5753 0.1881; 0.1036 0.6267 0.4287; 0.1597 0.6202 0.6731; 0.1157 0.6039 0.9227; 0.0709 0.8112 0.1133; 0.1799 0.8566 0.3604; 0.0814 0.8614 0.6214; 0.1837 0.8438 0.8702; 0.3836 0.1473 0.1530; 0.3675 0.1592 0.4047; 0.3807 0.1453 0.6527; 0.3612 0.1244 0.9041; 0.3117 0.4009 0.1070; 0.4096 0.4271 0.3262; 0.3197 0.4193 0.6166; 0.4320 0.3949 0.8661; 0.3786 0.6192 0.1881; 0.3887 0.6826 0.4394; 0.4260 0.6715 0.7102; 0.3564 0.6225 0.9393; 0.3145 0.9105 0.0984; 0.4362 0.9276 0.3388; 0.3423 0.8966 0.6123; 0.4351 0.9023 0.8294; 0.6286 0.1034 0.1553; 0.6172 0.1174 0.3997; 0.6345 0.0957 0.6505; 0.6127 0.0987 0.9049; 0.5681 0.3386 0.1015; 0.6695 0.3543 0.3601; 0.5694 0.3260 0.6074; 0.6858 0.3321 0.8474; 0.6350 0.6139 0.1566; 0.6280 0.6150 0.3988; 0.6590 0.6082 0.6495; 0.6297 0.5820 0.9125; 0.5531 0.8326 0.0967; 0.6742 0.8539 0.3674; 0.5676 0.8486 0.6053; 0.6621 0.8342 0.8376; 0.8772 0.1469 0.1590; 0.8651 0.1440 0.4051; 0.8870 0.1431 0.6538; 0.8629 0.1404 0.9002; 0.8122 0.4049 0.1004; 0.9306 0.4071 0.3524; 0.8203 0.4062 0.6011; 0.9326 0.4071 0.8521; 0.8951 0.6312 0.1592; 0.8645 0.6432 0.4029; 0.9025 0.6439 0.6528; 0.8679 0.6432 0.9042; 0.8041 0.8974 0.1112; 0.9330 0.9075 0.3551; 0.8226 0.9104 0.5994; 0.9195 0.8938 0.8484"}}, "notes_on_the_results": {"doubts": ["In r²SCAN+rVV10 the band by the tetragonal structure passes through a structure 45 meV per formula unit below both polar states. The barrier that is given counts from the start, and the climb out of that structure is larger.", "In LDA the band across the cation planes settled on another way than in r²SCAN+rVV10, so its top (158.8 meV per formula unit) isn't counted as this route's barrier.", "In PET-MAD the free path passes through a structure 49 meV per formula unit below both polar states. The barrier that is given counts from the start, and the climb out of that structure is larger."]}, "run_times": ["tighter r²SCAN+rVV10 relaxations of the phases in our DFT code, 12 runs (96 atoms): 67 to 131 s each on 8 vCPUs (AMD EPYC 9755).", "one route's r²SCAN+rVV10 relaxations and elastic bands in our DFT code, with starts and steps from PET-MAD, 4 runs (96 atoms): 577 to 10,564 s each on 8 vCPUs (AMD EPYC 9755).", "a search for paths with PET-MAD, and its r²SCAN+rVV10 saddles in our DFT code, 2 runs (96 atoms): 1,152 to 1,597 s each on 16 vCPUs (AMD EPYC 9755, Intel Xeon 6975P-C).", "r²SCAN+rVV10 single points in our DFT code, with a search for lower electronic states and Bader charges (96 atoms): 2,056 s on 8 vCPUs (AMD EPYC 9755).", "the phases, bands and saddle relaxed again in r²SCAN, in our DFT code, with steps from PET-MAD (96 atoms): 5,708 s on 8 vCPUs (AMD EPYC 9755).", "tighter r²SCAN relaxations of the phases in our DFT code (96 atoms): 381 s on 8 vCPUs (AMD EPYC 9755).", "r²SCAN single points in our DFT code, with a search for lower electronic states (96 atoms): 1,062 s on 8 vCPUs (AMD EPYC 9755).", "the phases, bands and saddle relaxed again in PBEsol, in our DFT code, with steps from PET-MAD (96 atoms): 2,609 s on 8 vCPUs (AMD EPYC 9755).", "tighter PBEsol relaxations of the phases in our DFT code (96 atoms): 249 s on 8 vCPUs (AMD EPYC 9755).", "PBEsol single points in our DFT code, with a search for lower electronic states (96 atoms): 218 s on 8 vCPUs (AMD EPYC 9755).", "the phases, bands and saddle relaxed again in LDA, in our DFT code, with steps from PET-MAD (96 atoms): 7,000 s on 8 vCPUs (AMD EPYC 9755).", "tighter LDA relaxations of the phases in our DFT code (96 atoms): 249 s on 8 vCPUs (AMD EPYC 9755).", "LDA single points in our DFT code, with a search for lower electronic states (96 atoms): 215 s on 8 vCPUs (AMD EPYC 9755).", "HSE06 single points in our DFT code, with a search for lower electronic states, 2 runs (96 atoms): 14 to 63 s each on one H100.", "r²SCAN+rVV10 single points in our DFT code, with a search for lower electronic states and Berry phases (96 atoms): 3,397 s on 8 vCPUs (AMD EPYC 9755).", "r²SCAN single points in our DFT code, with a search for lower electronic states and Berry phases (96 atoms): 4,319 s on 8 vCPUs (AMD EPYC 9755).", "PBEsol single points in our DFT code, with a search for lower electronic states and Berry phases (96 atoms): 804 s on 8 vCPUs (AMD EPYC 9755).", "LDA single points in our DFT code, with a search for lower electronic states and Berry phases (96 atoms): 1,003 s on 8 vCPUs (AMD EPYC 9755).", "r²SCAN+rVV10 single points in our DFT code, with a search for lower electronic states (96 atoms): 457 s on 8 vCPUs (AMD EPYC 9755)."]}